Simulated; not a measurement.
{"formula": "Rb2U3PuO12", "space_group": "R-3m", "property": "magnetic ordering temperature, exchange couplings and magnons", "method": {"name": "r²SCAN+U (U = 1 eV on uranium and 1 eV on Pu) fit to collinear orders' energies, with a classical Monte Carlo", "program": "The DFT code and UppASD 6.0.2", "known_error": "Our tests had too few crystals with such spins to give its error."}, "notes": ["These values belong to the calculated collinear order, which may well not be the real one, and another order would have others.", "The couplings are from the energies of collinear orders, with the relaxed crystal held. 6 runs were made, in cells of up to 36 atoms. The k-meshes have 15 to 18 points.", "The Curie–Weiss temperature is much rougher than an ordering temperature, and can have the wrong sign where couplings compete.", "With the same couplings, quantum spins S would have mean-field and Curie–Weiss temperatures (S + 1)/S times as large as these classical ones.", "With a U the couplings and magnons may still be too strong. Classical spins order too low, which can hide that in the temperature.", "The remaining notes are on the crystal's structure and ground state.", "In our tests on UO₂, CeO₂ and CeF₃, the gap in r²SCAN+U was about 1 to 3 eV too narrow (against the measured gaps in Chen and Kaltsoyannis, J. Phys. Chem. C 126, 11426, 2022; Lukens et al., Chemical Science, 2023; and Itoh et al., Journal of Luminescence, 2009).", "With spin–orbit coupling a gap in r²SCAN+U is usually too narrow, so it needn't be nearer the real one than the gap without.", "r²SCAN+U can choose the wrong magnetic order, or give one to a crystal that really has none."], "caution": "Some of these results are doubtful; see the notes after them.", "values": {"curie_temperature_K": null}, "structure": {"cell": {"a": 7.997, "c": 19.267}, "sites": [["Rb", "6c", 0, 0, 0.3404], ["U", "9d", 0.5, 0, 0.5], ["Pu", "3a", 0, 0, 0], ["O", "18h", 0.1228, 0.8772, 0.1883], ["O", "18h", 0.1323, 0.8677, 0.9347]], "relaxed_in": "r²SCAN+U (U = 1 eV on uranium and 1 eV on Pu)", "starting_structure": "a calculated one from the Alexandria database"}, "ground_state": {"method": "r²SCAN+U", "program": "dft", "energy_above_hull_meV_per_atom": 72, "magnetic_order": "ferromagnetic", "kind_of_order_is_decided_in_this_method": false}, "notes_on_the_results": {"notes": ["Because of the f moments of Pu, none of the figures below is given as a value.", "They are fitted to E = −Σ J e·e over pairs of unit vectors, so a positive J favours parallel spins. There are 2 couplings, out to 8.0 Å, which take in those of longer bonds. The fit misses the energies by 0.00 meV per spin, where those energies span 0.67 meV per spin. The spins are Pu 4.0 μB, by the orders' net moments. Spin–orbit coupling is left out, and the functional describes the f moments of Pu badly, so what follows may be far from the truth.", "The chief couplings in meV, each with the first atom's number of such neighbours: Pu–Pu +0.11 (6 at 7.91 Å), 0.00 (6 at 8.00 Å).", "All of one atom's couplings add up to: Pu +0.69 meV.", "In the model this order is stable against every small turn, so no spiral, canting or other order lies lower.", "In a classical Monte Carlo (UppASD) it orders at 1.9 K, against 2.7 K in mean field. The Curie–Weiss temperature is +2.7 K for these classical spins.", "Magnons, by UppASD's linear spin-wave theory without anisotropy: their band is 0.67 meV wide, and the stiffness D of ħω = Dq² is 2.9 meV Å², the geometric mean of three principal values that run from 1.9 to 6.9. That is an exchange stiffness A of 0.01 pJ/m.", "The remaining notes are on the crystal's structure and ground state.", "The ground state's moments on plutonium are the spins alone, without the orbital moments that spin–orbit coupling brings. The real moments on plutonium, and their order, may be quite different, or they may vanish.", "The magnetic order is undecided, since the lowest states are too close to rank with confidence. The spins lie 7.9 Å or more apart and hardly couple, so they would be paramagnetic at all but the lowest temperatures."]}, "run_times": {"this_property": ["r²SCAN+U single point, 4 runs (36 atoms, spin-polarised): from 31 s (15 k-points) to 2.0 min (18 k-points) on 16 vCPUs, summing to 4.4 min.", "r²SCAN+U single point, 2 runs (36 atoms, 16 k-points, spin-polarised): 3.7 to 4.2 min each on 4 vCPUs (Intel Xeon).", "UppASD, classical Heisenberg Monte Carlo temperature scan with the model's ground state and spin waves (1 spin and 6 couplings per cell, supercells of some thousands of spins): 24 s on 16 vCPUs (AMD EPYC).", "Together these used 1.8 vCPU-hours."]}}